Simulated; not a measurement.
{"formula": "NbBeBi", "space_group": "Cmcm", "property": "relaxed structure and formation energy", "method": {"name": "r²SCAN+rVV10", "program": "our DFT code", "known_error": "On layered crystals in our tests, it missed measured formation enthalpies by 0.08 eV per atom and volumes by 1.9% on average. Its competing phases and elements may have used any of our builds. Put on one zero, their energies agreed within 0.13 meV per atom in nine of ten, but about one magnetic run in fifty ended in another state."}, "notes": ["A learned potential took the relaxation's first steps, and DFT finished it. No distortion of lower symmetry was looked for, except any that an order of spins or orbitals brings, so the crystal may be unstable against one.", "The values with spin–orbit coupling rest on a further run, with no atom moved. All the others leave it out. In our tests on six compounds, our DFT code and VASP differed by 0.01 eV per atom on average in the coupling's effect on the formation energy.", "The hull is built from a list of measured and predicted phases of these elements, in the same method. Most of those were relaxed by a learned potential and then loosely by DFT, which in a few left the potential's cell as it was.", "In our tests the cohesive energies of 22 transition metals missed by 0.4 eV per atom on average, and a compound carries its elements' errors in proportion.", "Without spin–orbit coupling, which lowers free atoms of Tl, Pb, Bi and Po, the cohesive energy is too high.", "The states at the Fermi level are averaged over about 0.1 eV.", "The formation energy is relative to bcc Nb, hcp Be and rhombohedral Bi.", "Our list of phases has no other structure of this formula, so none was compared."], "values": {"formation_energy_eV_per_atom": -0.166, "energy_above_hull_meV_per_atom": 8, "cohesive_energy_eV_per_atom": 4.57, "band_gap_eV": 0.0, "states_at_fermi_level_per_eV_per_atom": 0.34, "unenhanced_sommerfeld_coefficient_mJ_per_K2_per_mol_of_atoms": 0.81, "density_g_per_cm3": 8.83, "volume_Å3_per_atom": 19.48, "magnetic_order": "none", "formation_energy_with_spin_orbit_eV_per_atom": -0.154, "band_gap_with_spin_orbit_eV": 0.0, "states_at_fermi_level_with_spin_orbit_per_eV_per_atom": 0.31, "dimensions_of_bonding": 2, "is_polar": false, "nearest_neighbours_Å": {"Be–Be": 2.11, "Nb–Be": 2.5, "Be–Bi": 2.55}, "neighbours": {"Nb": "6 Be (2 at 2.50 and 4 at 2.55 Å), 2 Nb at 2.96 Å and 4 Bi at 3.15 Å", "Be": "2 Be at 2.11 Å (112° apart), 6 Nb (2 at 2.50 and 4 at 2.55 Å) and 1 Bi at 2.55 Å", "Bi": "1 Be at 2.55 Å and 4 Nb at 3.15 Å"}, "shortest_distances_of_other_pairs_Å": {"Bi–Bi": 3.5}, "lowest_mixture_of_other_formulas": [{"formula": "Nb4BeBi2", "space_group": "I4/mcm", "share_of_atoms": 0.424, "formation_energy_eV_per_atom": -0.191, "structure_is_by_analogy": true}, {"formula": "NbBe3", "space_group": "R-3m", "share_of_atoms": 0.364, "formation_energy_eV_per_atom": -0.256, "structure_is_from": "the Materials Project"}, {"formula": "Bi", "share_of_atoms": 0.212}], "energy_above_that_mixture_meV_per_atom": 8}, "structure": {"cell": {"a": 3.501, "b": 19.097, "c": 3.496}, "sites": [["Nb", "4c", 0, 0.0624, 0.25], ["Be", "4c", 0, 0.469, 0.25], ["Bi", "4c", 0, 0.3356, 0.25]], "relaxed_in": "r²SCAN+rVV10", "before_relaxation": {"source": "a guess, made by putting other elements into another crystal's structure, and relaxing or resizing it with learned potentials", "space_group": "Cmcm", "cell": {"a": 3.484, "b": 19.262, "c": 3.477}, "sites": [["Nb", "4c", 0, 0.064, 0.25], ["Be", "4c", 0, 0.4704, 0.25], ["Bi", "4c", 0, 0.3359, 0.25]]}}, "notes_on_the_results": {"notes": ["The strongest bonds, judged by their lengths, form layers, and the shortest contact between those is Bi–Bi at 4.10 Å.", "The relaxed crystal is itself among the listed phases, one built by analogy with a form of HfBeBi.", "No lower state came from starting with parallel or opposed spins."]}, "run_times": {"relaxation_and_ground_state": ["The learned potential PET-MAD, first guess at the structure, which DFT may not use (6 atoms): 15 s on 4 vCPUs (Intel Xeon).", "Our DFT code, r²SCAN+rVV10 single point, 7 runs (6 atoms): from 9 s (280 k-points, light settings) to 24 s (280 k-points, spin-polarised, light settings) on 4 vCPUs (Intel Xeon), summing to 1.7 min.", "Our DFT code, r²SCAN+rVV10 single point, 4 runs (12 atoms, spin-polarised, light settings): from 7 s to 12 s (both of those: 140 k-points) on 16 vCPUs (Intel Xeon), summing to 39 s.", "Our DFT code, r²SCAN+rVV10 relaxation, 2 runs (6 atoms): 13 s (800 k-points, 5 steps) and 15 s (432 k-points, 7 steps) on 16 vCPUs (Intel Xeon).", "Our DFT code, r²SCAN+rVV10 single point with band energies (6 atoms, 384 k-points, bands at 334 k-points): 8 s on 16 vCPUs (Intel Xeon).", "Our DFT code, r²SCAN+rVV10 single point with density of states (6 atoms, 243 k-points, 1,944-point k-mesh for the density of states): 7 s on 16 vCPUs (Intel Xeon).", "Our DFT code, r²SCAN+rVV10+SOC single point with density of states (6 atoms, 243 k-points, 1,944-point k-mesh for the density of states): 17 s on 16 vCPUs (Intel Xeon).", "Together these used 34 vCPU-minutes."]}}